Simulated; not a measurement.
{"formula": "Mg2SnO4", "space_group": "Imma", "property": "electronic permittivity and Born charges", "method": {"name": "HSE06 perturbation theory, with the ions held, on the structure from r²SCAN", "program": "dft", "known_error": "In our tests of HSE06 on 19 crystals without moments, the electronic permittivity was typically 2% from the measured one, and at worst 35% too low."}, "notes": ["The indices and the reflectance, at normal incidence, hold well below the gap and above the vibrations, and the polarisability is by Clausius and Mossotti's relation. A single permittivity is a mean over directions, and the single index and the reflectance follow from the mean electronic permittivity. The principal indices are listed lowest first, and the birefringence is their spread.", "Tensors have x along a and y in the plane of a and b, and a Born tensor is that of the atom at its site's listed position, with a row for each direction of the field. An element's sites are numbered in the structure's order.", "The structure's stability wasn't tested in HSE06.", "The values leave out spin–orbit coupling.", "The remaining notes are on the crystal's structure and ground state.", "The gap in r²SCAN is typically 20 to 30% too narrow, by our tests."], "caution": "The crystal's structure or ground state is in some doubt; see the notes after the results.", "values": {"electronic_permittivity": 3.15, "refractive_index": 1.77, "principal_refractive_indices": [1.723, 1.779, 1.817], "birefringence": 0.094, "reflectance_below_the_gap": 0.078, "electronic_polarisability_Å3_per_formula_unit": 8.04, "electronic_permittivity_tensor": [[2.97, 0, 0], [0, 3.3, 0], [0, 0, 3.17]], "born_charges_e": [{"site": "Mg1", "mean": 1.95, "tensor": [[2.01, 0, 0.46], [0, 1.91, 0], [0.58, 0, 1.94]]}, {"site": "Mg2", "mean": 2.11, "tensor": [[2.28, 0, 0], [0, 1.91, 0], [0, 0, 2.14]]}, {"site": "Sn", "mean": 3.66, "tensor": [[2.94, 0, 0], [0, 4.47, 0.16], [0, 0.15, 3.55]]}, {"site": "O1", "mean": -1.86, "tensor": [[-1.61, 0, 0], [0, -1.88, 0.07], [0, 0.08, -2.1]]}, {"site": "O2", "mean": -2.0, "tensor": [[-2.0, 0, 0.1], [0, -2.27, 0], [0.08, 0, -1.72]]}]}, "structure": {"cell": {"a": 6.046, "b": 6.216, "c": 8.596}, "sites": [["Mg", "4c", 0.25, 0.25, 0.25], ["Mg", "4e", 0, 0.25, 0.6371], ["Sn", "4a", 0, 0, 0], ["O", "8h", 0, 0.0181, 0.2357], ["O", "8i", 0.2334, 0.25, 0.0037]], "relaxed_in": "r²SCAN", "starting_structure": "a calculated one from the Materials Project"}, "ground_state": {"method": "r²SCAN", "program": "dft", "energy_above_hull_meV_per_atom": 10, "magnetic_order": "none"}, "notes_on_the_results": {"notes": ["The remaining notes are on the crystal's structure and ground state.", "The crystal lies 10 meV per atom above another structure of this formula, one from Alexandria in space group P4_122."]}, "run_times": {"this_property": ["HSE06 single point (14 atoms, 16 k-points): 12 s on 16 vCPUs (AMD EPYC).", "HSE06 DFPT permittivity and Born charges with their ground state (14 atoms, 16 k-points, 32-point k-mesh for the field's response in a reduced basis, 384-point k-mesh for the sum of the electric susceptibility, 2×2×2 k-mesh for the exact exchange in that response): 21 min on 16 vCPUs (AMD EPYC).", "Together these used 5.6 vCPU-hours."]}}